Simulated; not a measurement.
{"formula": "Ca5MgIn6", "space_group": "Immm", "property": "orbital make-up of the electronic states", "method": {"name": "r²SCAN, with Löwdin's projections of the states", "program": "our DFT code", "known_error": "In our tests on 61 crystals, our DFT code and VASP agreed within 0.05 eV on a centre and 1 point on a share nine times in ten, but another choice of orbitals often changes a share by 10 to 60% of itself, and typically moves a centre by 0.1 eV, or by 0.3 for an early metal's d and 0.7 for a metal's p."}, "notes": ["Our DFT code projects the states on free atoms' orbitals, made orthogonal by Löwdin's method, and our own script averages over energy, so counts and shares are approximate.", "A shell's centre is the mean energy of the middle 80% of its filled states, over all its element's atoms, and its marks are the means around their 10% and 90% points. Its count includes its share of the bonds, so a formally empty shell has one too.", "Energies are from the Fermi level, and states are counted down to −17 eV. A shell may have gaps between its marks, so its centre is a mean and needn't be a level. Weight in a distant band can pull a mark far out, and the centre too.", "Densities of states are of both spins, and are converged to about 5%, except beside narrow peaks and in dips. Those at the Fermi level are averaged over about 0.1 eV, so beside a steep edge they take in its tail.", "The rest of the states lies in shells that aren't named, such as most elements' outer s, or in no orbital, as between the atoms. Most metals' empty p shells aren't projected on, so their neighbours' counts and shares take in part of that weight.", "The empty d shell of Ca is projected on for the shares, and not for the counts.", "The d shell of Ca is wide enough to take in part of the neighbours' states, so its weight at the Fermi level can be too high.", "These states are calculated without spin–orbit coupling, which would split In 5p."], "structure": {"cell": {"a": 5.422, "b": 7.499, "c": 16.105}, "sites": [["Ca", "2a", 0, 0, 0], ["Ca", "4i", 0, 0, 0.321], ["Ca", "4j", 0.5, 0, 0.1614], ["Mg", "2d", 0.5, 0, 0.5], ["In", "4h", 0, 0.2173, 0.5], ["In", "8l", 0, 0.2751, 0.1577]], "relaxed_in": "r²SCAN", "starting_structure": "a calculated one from the Alexandria database"}, "values": {"filled_shells": {"In 5s": {"electrons_per_atom": 1.5, "centre_eV": -5.32, "lower_mark_eV": -7.1, "upper_mark_eV": -2.1}, "In 5p": {"electrons_per_atom": 2.7, "centre_eV": -1.86, "lower_mark_eV": -5.0, "upper_mark_eV": -0.5}}, "states_at_the_fermi_level_per_eV_per_atom": 0.33, "mean_states_per_eV_per_atom_in_ranges_from_the_fermi_level": {"−1.5 to 0 eV": 0.53, "−0.3 to 0 eV": 0.33, "0 to 0.3 eV": 0.42, "0 to 1.5 eV": 0.47}, "shares_at_the_fermi_level_percent": {"In 5p": 54, "Ca 3d": 32, "In 5s": 7, "the rest": 6}, "states_at_the_fermi_level_per_eV_per_atom_of_its_element": {"Ca 3d": 0.25, "In 5s": 0.046, "In 5p": 0.35}}, "ground_state": {"method": "r²SCAN", "program": "our DFT code", "energy_above_hull_meV_per_atom": 31, "magnetic_order": "none"}, "notes_on_the_results": {"notes": ["Within 1.5 eV of the Fermi level the density of states, per eV and atom and averaged over about 0.1 eV, is highest (0.72) at −1.15 eV. It stays above half of that from −2.23 to −0.28 eV, which reaches beyond those 1.5 eV. Within 1.5 eV of the Fermi level it is lowest (0.32) at −0.10 eV."]}, "run_times": {"this_property": ["Our DFT code, r²SCAN single point with density of states, 2 runs (12 atoms, 7×7×7 k-mesh, 13×13×13 k-mesh for the density of states): 52 to 61 s each on 16 vCPUs (AMD EPYC).", "Of these, the runs added for the analysis of the shells (methods run: r²SCAN) used 14 vCPU-minutes.", "Of these, the runs added for the analysis of the Fermi level (methods run: r²SCAN) used 16 vCPU-minutes.", "A calculation may also rest on runs that weren't added for it."]}}